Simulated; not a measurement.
{"formula": "CuCr2WO8", "space_group": "Cmmm", "property": "plasma frequency and Fermi velocity", "method": {"name": "r²SCAN+U (U = 3 eV on Cu, 1 eV on Cr and 3 eV on W)", "program": "The DFT code and BoltzTraP2 26.3.1", "known_error": "In our tests on 28 metals, its plasma frequencies missed the measured ones by 13% in the median and were mostly too high, most of all in the magnets Fe and FeSn, at 1.7 and 2.6 times the measured."}, "notes": ["BoltzTraP2 interpolated the bands from 1801 irreducible k-points. The sums over the Fermi surface are at 300 K, without spin–orbit coupling. The plasma frequency is Drude's, unscreened. All electrons are taken to have one mean free path λ, which isn't calculated. Correlations that make electrons heavier are left out.", "These figures depend on the U, and this method can leave a real Mott insulator metallic.", "These are the figures of the magnetic order that is given, and can change much with that order.", "The remaining notes are on the crystal's structure and ground state.", "r²SCAN+U can choose the wrong magnetic order, or give one to a crystal that really has none."], "caution": "Some of these results are doubtful; see the notes after them.", "structure": {"cell": {"a": 6.506, "b": 6.439, "c": 5.859}, "sites": [["Cu", "2a", 0, 0, 0], ["Cr", "4l", 0, 0.5, 0.241], ["W", "2d", 0, 0, 0.5], ["O", "4g", 0.3185, 0, 0], ["O", "4h", 0.3007, 0, 0.5], ["O", "8n", 0, 0.2014, 0.2637]], "relaxed_in": "r²SCAN+U (U = 3 eV on Cu, 1 eV on Cr and 3 eV on W)", "starting_structure": "a calculated one from the Alexandria database"}, "values": {"plasma_frequency_eV": 0.74, "rms_fermi_velocity_1e5_m_per_s": 1.3, "resistivity_times_mean_free_path_1e-16_ohm_m2": 139, "lowest_plasma_frequency_eV": 0.47, "highest_plasma_frequency_eV": 1.04, "resistivity_times_mean_free_path_along_best_axis_1e-16_ohm_m2": 80.1, "resistivity_times_mean_free_path_along_worst_axis_1e-16_ohm_m2": 241, "spin_polarisation_of_current_percent": 100}, "ground_state": {"method": "r²SCAN+U", "program": "dft", "energy_above_hull_meV_per_atom": 73, "magnetic_order": "ferrimagnetic"}, "notes_on_the_results": {"notes": ["The plasma frequency is 1.04 eV along c, 0.60 along a and 0.47 along b, with a root mean square of 0.74.", "The resistivity times λ is 80.1 × 10⁻¹⁶ Ω m² along c, 203 along a and 241 along b, with a harmonic mean of 139.", "The mean plasma frequency is 0.74 eV for the majority spin and 0.00 eV for the minority spin, which add in squares. In these sums the two spins have 0.13 and 0.00 states per eV and atom. With one relaxation time, the current's spin polarisation is 100%, in favour of the majority spin.", "In this method it has few carriers, whose number rests on a slight overlap of the bands, so these figures are only rough.", "The remaining notes are on the crystal's structure and ground state.", "The crystal comes out as a metal with its U, which suits insulators: a U favours moments, and an order of charges or orbitals that would open a gap can be missed."]}, "run_times": {"this_property": ["r²SCAN+U single point with band energies, 9 runs (12 atoms, 768 k-points, spin-polarised): from 12 s (bands at 111 k-points) to 56 s (bands at 600 k-points) on 16 vCPUs, summing to 5.0 min.", "BoltzTraP2, band interpolation and Boltzmann transport, 4 runs (12 atoms, 4 bands): from 4 s (111 irreducible k-points) to 18 s (1,801 irreducible k-points) on 4 vCPUs (AMD EPYC), summing to 30 s.", "Together these used 82 vCPU-minutes."]}}